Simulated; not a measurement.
{"formula": "Zn4SeS3", "space_group": "P-43m", "property": "point defect", "of": {"defect": "interstitial Se"}, "method": {"name": "HSE06 supercell at one k-point, with the atoms relaxed from where r²SCAN left them after a search in PBEsol, and corrected for its size, with r²SCAN's changes of energy in a larger supercell of 96 atoms", "program": "VASP 6.6.1, with our DFT code for the band gap and the permittivities, and pydefect 0.10.1 for the correction", "known_error": "This sort of defect wasn't checked systematically, but donors' levels deeper than 0.1 eV were 0.3 eV from measured ones on average, and anion vacancies' 0.5 eV; those tests had no larger supercell and no relaxation in the hybrid."}, "notes": ["Each charge's spin was chosen in PBEsol, at a k-point that splits degenerate levels, so a higher one may be the true one. Only its likeliest places were calculated, so a lower one may have been missed. Only the nearest neighbours are listed, so longer bonds may be left out.", "The remaining notes are on the crystal's structure and ground state.", "The gap in r²SCAN is typically 20 to 30% too narrow, by our tests."], "caution": "Some of these results are doubtful; see the notes after them.", "values": {"host_band_gap_eV": 3.06, "stable_charges": [2, 1, 0], "transition_levels": [{"charges": "+2/+1", "above_valence_band_eV": 0.36, "below_conduction_band_eV": 2.7}, {"charges": "+1/0", "above_valence_band_eV": 0.57, "below_conduction_band_eV": 2.49}], "capture_of_a_carrier": {"charge_before": 1, "captures": "electron", "zero_phonon_line_eV": 2.49, "relaxation_energy_eV": 0.43, "mean_phonon_energy_meV": 30, "huang_rhys_factor": 14.1, "classical_barrier_to_nonradiative_capture_eV": 2.48, "emission_peak_if_radiative_eV": 2.06, "emission_width_at_300_K_eV": 0.37}}, "structure": {"cell": {"a": 5.459}, "sites": [["Zn", "4e", 0.2563, 0.2563, 0.2563], ["Se", "1a", 0, 0, 0], ["S", "3c", 0, 0.5, 0.5]], "relaxed_in": "r²SCAN", "starting_structure": "an ordered model of a disordered alloy, made by putting other elements into a structure from the Materials Project or the Crystallography Open Database and relaxing it with the learned potential PET-OMat"}, "ground_state": {"method": "r²SCAN", "program": "our DFT code", "energy_above_hull_meV_per_atom": 8, "magnetic_order": "none"}, "notes_on_the_results": {"notes": ["Charges from +4 to −2 were calculated, in a supercell of 48 atoms whose images lie 9.5 Å apart. There, at one mean-value k-point, away from Γ, VASP relaxed 49 defect structures with PBEsol, and then, with r²SCAN, the best at each charge that the defect held. A relaxation stops, often at its first step in the second functional, once it is predicted to gain under 4 meV more in the first or 8 meV in the second, and that gain is counted. One that runs out of steps may have up to 50 meV left. The size correction (after Kumagai and Oba) uses a static permittivity of 8.8.", "VASP then relaxed the perfect cell and eight of the defect's structures in HSE06, on the same lattice. The perfect cell's atoms moved by up to 0.01 Å, which gained 0.00 eV, and the defect's structures were given the same moves beforehand. The valence-band top is the perfect cell's highest level, moved by r²SCAN's step from its k-point to the true top. The gap of 3.06 eV is HSE06's by our DFT code on r²SCAN's structure, plus the 0.03 eV by which relaxing widened it at the cell's k-point.", "With r²SCAN, VASP also relaxed the states that are stable or nearly so in a larger supercell, of 96 atoms whose images lie 13.4 Å apart, and corrected them likewise. That changed their energies by −0.04 eV at +2, −0.03 eV at +1, +0.02 eV at 0, −0.09 eV at −1 and −0.02 eV at −2. HSE06 wasn't run in that cell, and its energies at those charges are given the same changes.", "As the Fermi level rises through the gap, the defect's charge goes from +2 to +1, then 0. (+2/+1) lies 0.36 eV above the valence-band top and 2.70 eV below the conduction-band bottom. (+1/0) lies 0.57 eV above the valence-band top and 2.49 eV below the conduction-band bottom. No negative state was found to be stable in the gap (though the crossing (0/−2) lies only 0.08 eV inside the conduction band).", "Counting from the valence-band top, the study from r²SCAN's energies, in HSE06's gap of 3.03 eV on r²SCAN's structure, has (+2/+1) at 0.22 eV; (+1/0) at 0.63 eV.", "At a charge of 0, it has 1 S at 2.16 Å and 2 Zn at 2.37 to 2.41 Å, and one S atom has moved 1.2 Å away from it. At a charge of +1, with one unpaired electron and 72% of the atoms' spin on one Se and one S, it has 1 S at 2.11 Å and 2 Zn at 2.45 to 2.52 Å, and one S atom has moved 1.2 Å away from it. At a charge of +2, it has 1 S at 2.22 Å, 1 Se at 2.37 Å and 1 Zn at 2.42 Å, and one Zn atom has moved 1.3 Å away from it.", "At a charge of −2 it can rearrange, but the best such structure that was found misses being stable by 0.15 eV where it comes nearest: it has 3 Zn at 2.32 Å, and 3 S atoms have moved 0.7 Å away from it.", "The defect's own relaxation in HSE06 gained 0.07 eV at +4, 0.06 eV at +3, 0.03 eV at +2, 0.02 eV at +1, 0.02 eV at 0, 0.02 eV at −1 and 0.02 eV at −2.", "At a charge of +1 the defect can capture an electron from the conduction-band bottom, which frees 2.49 eV. The atoms then move, by 3.0 amu^½ Å in mass-weighted distance, and give 0.43 eV to phonons, so the emission peaks at 2.06 eV. Of that relaxation, 0.13 eV is the correction for the cell's size, mostly for the ions' polarisation beyond it. The motion and its forces are only those within the cell. By the forces that set off that motion, the phonons' mean energy is 30 meV, and so the Huang–Rhys factor is 14. That makes the band 0.27 eV wide at half its height in the cold, and 0.37 eV at 300 K. The two states' parabolas cross 2.5 eV up, which is the classical barrier to capture without light. Any error in HSE06's gap passes into these energies. Stiff modes rule the phonons' mean energy, so the Huang–Rhys factor is a lower bound. In our one test, HSE06 put the emission of C in GaN 0.6 eV too low.", "The charge +1 is stable by only 0.10 eV, which is within this method's error, so it may not be stable at all. HSE06 often makes so wide a gap too narrow, by a few tenths of an eV or, in the widest, by over 2 eV, so levels may lie further from one edge or both than is given, and one just inside the true gap may be missed."]}, "run_times": {"this_property": ["Our DFT code, r²SCAN single point (8 atoms, 54 k-points): 4 s on 4 vCPUs (AMD EPYC).", "Our DFT code, HSE06 single point with band energies (8 atoms, 54 k-points, bands at 1 k-point): 17 s on 16 vCPUs (AMD EPYC).", "Our DFT code, r²SCAN single point with band energies (8 atoms, 108 k-points, bands at 4 k-points): 7 s on 4 vCPUs (AMD EPYC).", "Our DFT code, r²SCAN DFPT Γ-point phonons, permittivity and Born charges with their ground state (8 atoms, 5×5×5 k-mesh, 5×5×5 k-mesh for the density and further k-points of its own for the field's response): 19 s on 16 vCPUs (AMD EPYC).", "pydefect, finite-size charge corrections, 61 runs: 2 to 4 s each on 4 vCPUs, summing to 2.4 min.", "Its runs, timed or not, include those on the perfect crystal, and the semilocal search for the defect's structures."]}}